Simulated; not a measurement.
{"formula": "Sm4Si2O7Se3", "space_group": "I4_1/amd", "property": "Bader charges", "method": {"name": "r²SCAN, with Bader's analysis of the density", "program": "our DFT code", "known_error": "In our tests on ten compounds of lanthanides with 4f in the core, our DFT code's charge on the lanthanide was 0.03 to 0.08 e higher than VASP's, and no other element's differed by more."}, "notes": ["Sites are numbered by element in the order of the structure's list, and are given only where an element's atoms differ by 0.05 e or more.", "A Bader charge is not an oxidation state: in a salt it's usually smaller, and in an alloy it also counts how the atoms share the space.", "Our own script averages the atoms' charges, and gives any maximum of the density on a bond between two like atoms of a non-metal or metalloid to those atoms.", "The remaining notes are on the crystal's structure and ground state.", "Sm is calculated as trivalent, with its 4f electrons held in the core, so their moment and levels are left out. Its PAW file is pslibrary's, regenerated with an added f projector that was set by agreement with VASP.", "Sm's empty 4f level may really lie below the conduction band, and narrow the gap.", "The gap in r²SCAN is usually too narrow, unless a real 4f level lies inside it."], "values": {"mean_charges_e": {"Sm": 2.11, "Si": 3.31, "O": -1.61, "Se": -1.26}, "charges_of_unlike_sites_e": {"O1": -1.71, "O2": -1.58, "O3": -1.6}, "mean_basin_volumes_Å3": {"Sm": 16.1, "Si": 2.8, "O": 13.7, "Se": 30.1}}, "structure": {"origin_choice": 2, "cell": {"a": 11.998, "c": 14.253}, "sites": [["Sm", "16g", 0.1724, 0.4224, 0.875], ["Sm", "16h", 0, 0.0101, 0.3334], ["Si", "16h", 0, 0.1255, 0.0935], ["O", "8e", 0, 0.25, 0.1407], ["O", "16h", 0, 0.0218, 0.1693], ["O", "32i", 0.1192, 0.1092, 0.0406], ["Se", "4a", 0, 0.75, 0.125], ["Se", "4b", 0, 0.25, 0.375], ["Se", "16f", 0.3541, 0, 0]], "relaxed_in": "r²SCAN", "starting_structure": "a calculated one from the Materials Project"}, "ground_state": {"method": "r²SCAN", "program": "our DFT code", "energy_above_hull_meV_per_atom": 0, "magnetic_order_without_4f_moments": "none"}, "run_times": {"this_property": ["Our DFT code, r²SCAN single point with Bader charges (64 atoms, 75 k-points): 52 s on 16 vCPUs (AMD EPYC)."]}}